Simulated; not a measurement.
{"material": "amorphous SiO₂/largely crystalline HfO₂ with an oxide layer of Pm, at 3.6×10¹⁴ cations/cm²", "family": "thinner and thicker dipole layers between amorphous silica and largely crystalline hafnia", "design": {"dopant": "Pm", "codopant": null, "share": 50, "cations": 4}, "added_cations_1e14_per_cm2": {"Pm": 3.63}, "method": "Learned potentials made this structure. NEP89 quenched the two films, and PET-MAD relaxed them, and then, with every mass set to 25 u, melted the middle of the stack at 5000 K, held it at 3200 K for 4.5 ps, cooled it to 1400 K in 9 ps and then to 100 K, and relaxed it. r²SCAN in our DFT code at 500 eV (PAW, Γ point, dipole correction) then relaxed it for up to 12 steps, towards 0.12 eV/Å. Atoms tagged 0 stayed where the potentials put them, and those tagged 2 moved as one body. The undoped stacks' and crystalline oxides' values were calculated beforehand in our DFT code, with the same PAW files. A threshold shift is the vacuum step of a blank, which is the same stack with a layer of HfO₂, less this stack's. The learned potential is poor for open 4f shells, so it melted La in place of Pm, and only the DFT relaxation tells the two apart. There Pm is trivalent, with its 4f electrons held in the core, so their levels are left out of the gap. The blank's layer has as many cations as this one. What HSE06 adds to the blank is taken from a blank with eight. No cell was tested for whether bonds still join the silica to the hafnia.", "check_against_measurements": "At this dose the method failed its check. With La, Al and Y, mean shifts from the blank were 0.165 V off, where predicting no shift gives 0.166, though the three came out in the measured order. From the stack with no layer, which wasn't the check's zero, they were 0.05 V off. The measured values were interpolated or scaled from other doses, and the other elements and quantities are unchecked at this one. No measured shift was compared for Pm.", "limits": "There is no silicon channel, gate metal or fixed charge, and the layer was put at the interface by hand. The potentials have no explicit long-range electrostatics. PET-MAD's energies favour large dipoles more than r²SCAN's do, so it probably exaggerates differences between layers. The slab's free faces can set its gap. The melt's height is fixed by an assumed volume for each oxide, which the added thickness mostly repeats.", "note": "This is one small glass. Its step scatters from glass to glass by 0.6 to 1.2 V, depending on the layer, so only the mean of many is a prediction. A state's shares are as our DFT code divides it among the atoms, and another division would give other shares.", "caution": "Some of these results are doubtful; see the notes after them.", "zero_of_the_shifts": "The blank only adds HfO₂ to HfO₂, which should shift nothing, yet its vacuum step lies 0.21 ± 0.05 V from that of the stack with no layer, for an unknown cause. So the zero of these shifts is unsure by about that much, and those from the blank were mostly more negative than the measured ones.", "threshold_shift_of_all_cells_V": {"mean": -0.421, "standard_error": 0.082, "cells": 128, "mean_from_the_stack_with_no_layer": -0.207}, "r2SCAN": {"vacuum_step_hafnia_less_silica_eV": -2.166, "slab_gap_eV": 3.22, "highest_filled_state_shares": {"O": 0.95, "Si": 0.05, "Hf": 0.0, "Pm": 0.0}, "lowest_empty_state_shares": {"O": 0.43, "Si": 0.01, "Hf": 0.55, "Pm": 0.01}, "threshold_shift_V": 1.481, "largest_force_left_eV_per_angstrom": 0.093, "dopants": {"Pm": {"effective_coordination_number": 4.03, "oxygen_bond_angstrom": 2.312, "share_of_its_oxygens_on_Si": 0.58, "share_of_its_oxygens_on_Hf": 0.42}}, "Si_O_Si_bridges": 40, "oxygens_on_one_Si": 17, "O_O_bonds": 0}, "structure_from_the_learned_potentials": {"cell_angstrom": [10.5, 10.5, 28.0], "elements": "O O O Si O Si Si Si O O O O O O Si O Si Si O O O O O O Si O Si O O Si Si Si O Si O O O Si Si O O O O O O O O Si O O O Si O Si O O O O O O Si O Si O Si O Si O Si O Si O O O O O O O Hf O O O O O O Hf Hf Hf O Hf O Hf O O Hf O O O O O O O O O O Hf O O Hf O O O O Hf O Hf Hf O O O O Hf O Hf O O Hf O O O Hf Hf O O Hf Hf Hf Hf O Hf Hf O O Hf O O Pm Pm O O O Pm Pm O", "tags": "1010001111111110011110001100010101011111001110111010111000000010011100001121121121221222111112221212112112221122111122222121122111112122222122211111111111", "positions_angstrom": [[5.725, 7.858, 11.75], [4.009, 0.845, 5.778], [0.856, 7.968, 10.004], [4.506, 9.771, 5.893], [3.148, 3.468, 6.245], [2.521, 4.906, 6.842], [3.587, 4.862, 9.828], [8.524, 3.036, 9.087], [9.587, 8.089, 13.1], [9.826, 4.172, 12.834], [6.008, 3.607, 14.446], [1.711, 7.552, 12.338], [2.21, 5.748, 10.354], [1.46, 3.985, 16.767], [9.723, 2.763, 12.062], [4.399, 2.02, 8.138], [7.486, 9.611, 6.084], [5.359, 2.685, 9.259], [4.576, 5.844, 10.92], [2.991, 3.406, 10.459], [8.059, 7.574, 18.436], [7.993, 0.663, 5.943], [10.472, 0.589, 6.327], [8.596, 8.468, 5.67], [8.564, 7.566, 14.278], [8.684, 5.926, 14.322], [9.773, 7.464, 6.226], [3.448, 8.718, 5.182], [9.188, 4.302, 8.355], [3.685, 2.284, 11.369], [3.411, 1.947, 6.84], [9.826, 4.782, 14.321], [0.634, 7.739, 5.336], [1.518, 0.873, 12.467], [2.069, 1.305, 7.499], [0.707, 2.144, 11.93], [3.479, 8.104, 10.412], [2.048, 5.114, 15.686], [2.082, 7.287, 10.74], [1.954, 1.03, 14.035], [2.666, 6.396, 6.134], [0.243, 10.16, 8.723], [8.897, 8.893, 10.028], [3.894, 2.797, 12.865], [2.897, 0.835, 11.586], [9.349, 5.873, 6.153], [5.099, 1.873, 10.676], [0.638, 8.56, 13.015], [1.167, 8.854, 14.518], [8.902, 1.745, 8.221], [6.967, 2.628, 9.167], [9.834, 4.478, 6.867], [5.11, 4.221, 9.402], [9.865, 0.803, 17.899], [9.108, 2.952, 10.577], [1.863, 9.152, 7.022], [10.144, 7.732, 7.803], [6.03, 9.548, 5.311], [9.42, 3.087, 6.061], [0.948, 4.583, 7.016], [9.185, 1.55, 6.621], [3.348, 5.159, 8.199], [4.963, 7.349, 10.401], [7.209, 9.273, 7.647], [2.166, 7.961, 5.907], [8.757, 1.73, 12.8], [10.204, 8.669, 9.146], [9.385, 3.707, 15.465], [1.078, 0.036, 7.383], [4.611, 9.432, 7.49], [5.838, 8.989, 8.445], [5.655, 7.423, 8.834], [6.334, 2.109, 16.958], [4.954, 0.927, 15.087], [1.712, 4.282, 22.766], [5.811, 4.221, 19.18], [0.05, 1.089, 16.446], [4.151, 0.773, 22.816], [4.708, 0.8, 17.223], [3.36, 4.69, 14.873], [1.747, 2.535, 20.809], [8.785, 10.07, 17.993], [1.711, 0.782, 22.762], [6.964, 7.776, 22.767], [0.507, 0.723, 19.074], [5.589, 4.276, 21.293], [0.34, 4.278, 21.29], [8.257, 6.025, 22.39], [3.147, 4.577, 18.876], [7.055, 2.726, 18.665], [3.166, 9.855, 16.658], [4.237, 2.848, 14.776], [10.444, 6.07, 17.448], [4.154, 4.275, 22.817], [5.588, 0.774, 21.294], [9.402, 0.778, 22.818], [5.654, 9.387, 17.141], [1.749, 9.526, 20.808], [9.075, 8.168, 15.686], [9.404, 4.277, 22.816], [9.033, 2.215, 18.146], [0.6, 7.811, 19.217], [9.72, 2.529, 21.0], [5.591, 6.365, 16.934], [5.722, 7.786, 19.249], [8.255, 9.524, 22.392], [9.725, 9.53, 21.003], [4.472, 2.524, 21.003], [4.258, 7.788, 16.657], [3.102, 7.826, 18.526], [6.999, 6.027, 20.807], [9.723, 6.027, 20.997], [6.664, 0.155, 12.981], [9.877, 4.109, 17.409], [0.58, 4.101, 19.109], [1.823, 6.113, 18.621], [8.254, 2.526, 22.393], [4.474, 9.524, 21.0], [7.0, 9.521, 20.81], [6.963, 4.279, 22.763], [1.713, 7.775, 22.76], [6.924, 9.332, 18.703], [1.75, 6.023, 20.804], [2.118, 9.57, 18.75], [4.34, 7.785, 14.684], [4.474, 6.024, 21.0], [0.338, 0.78, 21.293], [3.471, 2.395, 16.783], [0.779, 9.308, 17.254], [2.504, 6.4, 16.602], [1.51, 10.389, 15.634], [2.35, 2.896, 18.535], [9.405, 7.775, 22.813], [6.049, 0.766, 19.076], [0.341, 7.776, 21.288], [5.592, 7.774, 21.293], [3.005, 6.024, 22.389], [3.004, 2.526, 22.392], [4.154, 7.774, 22.817], [6.622, 6.027, 18.59], [3.005, 9.523, 22.391], [6.997, 2.525, 20.81], [6.961, 0.775, 22.763], [9.771, 7.97, 17.506], [0.79, 5.399, 14.69], [8.047, 4.585, 18.077], [5.562, 6.077, 13.598], [7.736, 0.084, 10.87], [3.205, 0.853, 18.781], [5.908, 9.838, 9.81], [0.662, 10.015, 12.249], [7.354, 1.697, 14.629], [4.826, 9.592, 13.078], [7.006, 7.782, 14.038]]}, "structure_after_r2SCAN": {"cell_angstrom": [10.5, 10.5, 28.0], "elements": "O O O Si O Si Si Si O O O O O O Si O Si Si O O O O O O Si O Si O O Si Si Si O Si O O O Si Si O O O O O O O O Si O O O Si O Si O O O O O O Si O Si O Si O Si O Si O Si O O O O O O O Hf O O O O O O Hf Hf Hf O Hf O Hf O O Hf O O O O O O O O O O Hf O O Hf O O O O Hf O Hf Hf O O O O Hf O Hf O O Hf O O O Hf Hf O O Hf Hf Hf Hf O Hf Hf O O Hf O O Pm Pm O O O Pm Pm O", "tags": "1010001111111110011110001100010101011111001110111010111000000010011100001121121121221222111112221212112112221122111122222121122111112122222122211111111111", "positions_angstrom": [[5.439, 7.941, 11.66], [4.009, 0.845, 5.778], [0.652, 7.852, 10.056], [4.506, 9.771, 5.893], [3.148, 3.468, 6.245], [2.521, 4.906, 6.842], [3.525, 4.821, 9.808], [8.476, 3.048, 9.031], [9.64, 8.045, 12.834], [10.129, 4.087, 12.567], [6.068, 3.702, 14.102], [1.804, 7.465, 12.241], [2.096, 5.62, 10.302], [1.562, 4.081, 16.469], [9.831, 2.659, 11.895], [4.399, 2.02, 8.138], [7.486, 9.611, 6.084], [5.352, 2.748, 9.2], [4.448, 5.859, 10.922], [2.98, 3.311, 10.321], [8.114, 7.642, 18.138], [7.993, 0.663, 5.943], [10.472, 0.589, 6.327], [8.596, 8.468, 5.67], [8.588, 7.471, 13.948], [8.758, 5.846, 13.906], [9.773, 7.464, 6.226], [3.448, 8.718, 5.182], [9.188, 4.302, 8.355], [3.719, 2.241, 11.25], [3.411, 1.947, 6.84], [9.947, 4.775, 14.008], [0.634, 7.739, 5.336], [1.538, 0.779, 12.149], [2.069, 1.305, 7.499], [0.721, 1.97, 11.449], [3.304, 7.985, 10.08], [2.116, 5.23, 15.393], [1.973, 7.177, 10.617], [1.852, 1.031, 13.723], [2.666, 6.396, 6.134], [0.243, 10.16, 8.723], [8.812, 9.01, 9.965], [3.782, 2.786, 12.74], [3.02, 0.739, 11.424], [9.349, 5.873, 6.153], [5.195, 1.936, 10.638], [0.687, 8.499, 12.808], [1.154, 8.876, 14.312], [8.902, 1.745, 8.221], [6.924, 2.696, 8.93], [9.834, 4.478, 6.867], [5.104, 4.273, 9.437], [9.916, 0.869, 17.625], [8.883, 2.838, 10.573], [1.863, 9.152, 7.022], [10.144, 7.732, 7.803], [6.03, 9.548, 5.311], [9.42, 3.087, 6.061], [0.948, 4.583, 7.016], [9.185, 1.55, 6.621], [3.348, 5.159, 8.199], [4.803, 7.342, 10.29], [7.209, 9.273, 7.647], [2.166, 7.961, 5.907], [9.01, 1.673, 12.825], [10.133, 8.688, 9.139], [9.487, 3.737, 15.176], [1.078, 0.036, 7.383], [4.611, 9.432, 7.49], [5.838, 8.989, 8.445], [5.655, 7.423, 8.834], [6.461, 2.127, 16.621], [4.958, 1.015, 14.801], [1.788, 4.342, 22.458], [5.887, 4.286, 18.868], [0.155, 1.211, 16.22], [4.227, 0.833, 22.508], [4.766, 0.863, 16.928], [3.456, 4.854, 14.585], [1.823, 2.596, 20.501], [8.824, 10.144, 17.66], [1.787, 0.842, 22.454], [7.04, 7.837, 22.459], [0.538, 0.746, 18.809], [5.664, 4.336, 20.985], [0.416, 4.339, 20.982], [8.333, 6.085, 22.082], [3.222, 4.67, 18.6], [7.124, 2.792, 18.339], [3.199, 9.942, 16.38], [4.33, 2.997, 14.574], [10.505, 6.109, 17.184], [4.23, 4.335, 22.509], [5.664, 0.834, 20.986], [9.477, 0.838, 22.51], [5.716, 9.466, 16.844], [1.825, 9.587, 20.5], [9.078, 8.033, 15.391], [9.48, 4.337, 22.508], [9.096, 2.278, 17.91], [0.654, 7.871, 18.917], [9.796, 2.59, 20.692], [5.628, 6.444, 16.619], [5.785, 7.848, 18.938], [8.331, 9.585, 22.084], [9.801, 9.59, 20.695], [4.548, 2.585, 20.695], [4.308, 7.895, 16.388], [3.153, 7.913, 18.252], [7.074, 6.088, 20.499], [9.799, 6.088, 20.689], [6.725, 0.277, 12.739], [9.944, 4.149, 17.105], [0.659, 4.145, 18.806], [1.884, 6.191, 18.318], [8.33, 2.587, 22.085], [4.549, 9.584, 20.692], [7.076, 9.582, 20.501], [7.039, 4.339, 22.455], [1.789, 7.836, 22.452], [6.989, 9.396, 18.394], [1.825, 6.084, 20.496], [2.149, 9.642, 18.439], [4.363, 7.996, 14.432], [4.55, 6.085, 20.692], [0.413, 0.841, 20.985], [3.628, 2.548, 16.553], [0.794, 9.369, 16.959], [2.557, 6.512, 16.315], [1.526, 10.448, 15.354], [2.437, 2.992, 18.248], [9.481, 7.835, 22.505], [6.097, 0.841, 18.772], [0.416, 7.836, 20.98], [5.668, 7.834, 20.985], [3.08, 6.084, 22.081], [3.079, 2.587, 22.084], [4.229, 7.834, 22.509], [6.68, 6.09, 18.25], [3.081, 9.584, 22.083], [7.073, 2.586, 20.502], [7.036, 0.836, 22.455], [9.818, 7.995, 17.18], [0.85, 5.499, 14.418], [8.1, 4.644, 17.725], [5.402, 6.24, 13.323], [7.699, 0.244, 10.664], [3.248, 0.922, 18.48], [5.877, 9.88, 9.787], [0.769, 9.889, 11.95], [7.332, 1.804, 14.317], [4.851, 9.764, 12.867], [7.041, 7.709, 13.712]]}, "notes_on_the_results": {"known_limit": "Where our DFT code holds a lanthanide's 4f shell in the core, it uses pslibrary's PAW files with an added f projector. That projector was set by agreement with VASP, so a repeat in VASP isn't wholly independent. "}, "run_times": ["melt and quench of 2 cells with the learned potential PET-MAD, 64 runs (154 atoms): 2,827 to 5,290 s each on 4 vCPUs (AMD EPYC).", "r²SCAN relaxation in our DFT code, 128 runs (154 atoms): 116 to 854 s each on 16 vCPUs (AMD EPYC, Intel Xeon).", "HSE06 single point in our DFT code, 4 runs (154 atoms): 492 to 603 s each on 16 vCPUs (AMD EPYC)."]}